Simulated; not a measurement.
{"formula": "C12H8Br2O2S", "space_group": "C2/c", "property": "band gap", "method": {"name": "HSE06, without phonons or spin–orbit coupling, but for the values that name the coupling", "program": "dft", "known_error": "In our tests on crystals of molecules or rare-gas atoms, HSE06's gap was 2 to 4.6 eV narrower than our G₀W₀'s and 3.8 narrower than one measured band gap, though 0.3 above one edge of absorption."}, "notes": ["HSE06's band edges were sought on its k-mesh, at points where the ground state's bands lie at or near their edges, and where its own levels pointed to a narrower gap. So a place that symmetry doesn't fix is usually taken from those bands, and is only rough.", "Coordinates of k are in the reciprocal axes of the conventional cell."], "structure": {"cell": {"a": 23.54, "b": 4.886, "c": 11.973, "beta": 117.96}, "sites": [["C", "8f", 0.0544, 0.2185, 0.4529], ["C", "8f", 0.0612, 0.0988, 0.3545], ["C", "8f", 0.1013, 0.3956, 0.5349], ["C", "8f", 0.1142, 0.1542, 0.3359], ["C", "8f", 0.1536, 0.4523, 0.515], ["C", "8f", 0.1611, 0.3341, 0.4171], ["H", "8f", 0.0126, 0.1784, 0.4658], ["H", "8f", 0.0966, 0.4877, 0.6123], ["H", "8f", 0.119, 0.0558, 0.2597], ["H", "8f", 0.2027, 0.3797, 0.4045], ["O", "8f", 0.0257, 0.2699, 0.6792], ["S", "4e", 0, 0.8774, 0.25], ["Br", "8f", 0.2159, 0.2983, 0.1279]], "relaxed_in": "r²SCAN+rVV10", "starting_structure": "a measured one from the Crystallography Open Database"}, "values": {"band_gap_eV": 4.32, "gap_type": "indirect", "valence_top_at": "near k = (1, 0.47, 0)", "conduction_bottom_at": "zone-boundary point k = (1, 0, 0)", "least_direct_gap_eV": 4.36, "least_direct_gap_at": "near k = (1, 0.42, 0)", "band_gap_with_spin_orbit_eV": 4.3}, "ground_state": {"method": "r²SCAN+rVV10", "program": "dft", "energy_above_hull_meV_per_atom": 268, "band_gap_eV": 3.59, "magnetic_order": "none"}, "notes_on_the_results": {"notes": ["The gap with spin–orbit coupling is HSE06's, less the 0.02 eV that the coupling takes from the gap in r²SCAN on this structure.", "The remaining notes are on the crystal's structure and ground state.", "Its volume ends 7% smaller than in the measured structure from which it began. The calculation leaves out thermal and zero-point expansion."]}, "run_times": {"this_property": ["HSE06 single point with band energies (50 atoms, 15 k-points, bands at 8 k-points): 35 s on 16 vCPUs (AMD EPYC).", "r²SCAN single point, 2 runs (50 atoms): 4 s (20 k-points) and 10 s (64 k-points) on 16 vCPUs (AMD EPYC).", "r²SCAN single point with band energies, 2 runs (50 atoms, 20 k-points): 10 s (bands at 57 k-points) and 18 s (bands at 52 k-points) on 16 vCPUs.", "r²SCAN+SOC single point with band energies (50 atoms, 20 k-points, with a search for the band edges over many further k-points): 21 s on 16 vCPUs (AMD EPYC).", "Together these used 26 vCPU-minutes.", "Of these, the runs added for a study of the band edges with spin–orbit coupling (methods run: r²SCAN, r²SCAN+SOC) used 17 vCPU-minutes.", "A calculation may also rest on runs that weren't added for it."]}}